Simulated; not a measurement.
{"material": "amorphous SiO₂/largely crystalline HfO₂ with an oxide layer of 75% Ta and 25% Li", "family": "dipole layers between amorphous silica and largely crystalline hafnia", "design": {"dopant": "Li", "codopant": "Ta", "share": 75}, "added_cations_1e14_per_cm2": {"Li": 1.81, "Ta": 5.44}, "method": "Learned potentials made this structure. NEP89 quenched the two films, and PET-MAD relaxed them, and then, with every mass set to 25 u, melted the middle of the stack at 5000 K, held it at 3200 K for 4.5 ps, cooled it to 1400 K in 9 ps and then to 100 K, and relaxed it. r²SCAN at 500 eV (PAW, Γ point, dipole correction) then relaxed it for up to 12 steps, towards 0.12 eV/Å. Atoms tagged 0 stayed where the potentials put them, and those tagged 2 moved as one body. The undoped stacks' and crystalline oxides' values were calculated beforehand in the DFT code, with the same PAW files. A threshold shift is the vacuum step of a blank, which is the same stack with a layer of HfO₂, less this stack's.", "check_against_measurements": "This method missed its check: for six elements, differences between mean shifts were 0.32 V off, where 0.25 was allowed and predicting no change gives 0.44. That supports a large change's direction, and not its size. The other quantities are unchecked. No measured shift was compared for Li.", "limits": "There is no silicon channel, gate metal or fixed charge, and the layer was put at the interface by hand. The potentials have no explicit long-range electrostatics. PET-MAD's energies favour large dipoles more than r²SCAN's do, so it probably exaggerates differences between layers. The slab's free faces can set its gap. The melt's height is fixed by an assumed volume for each oxide, which the added thickness mostly repeats.", "note": "This is one small glass. Its step scatters from glass to glass by 0.6 to 1.2 V, depending on the layer, so only the mean of many is a prediction. A state's shares are as the DFT code divides it among the atoms, and another division would give other shares.", "zero_of_the_shifts": "The blank only adds HfO₂ to HfO₂, which should shift nothing, yet its vacuum step lies 0.26 ± 0.05 V from that of the stack with no layer, for an unknown cause. So the zero of these shifts is unsure by about that much, and those from the blank were mostly more negative than the measured ones.", "threshold_shift_of_all_cells_V": {"mean": -0.517, "standard_error": 0.08, "cells": 126, "mean_from_the_stack_with_no_layer": -0.257}, "r2SCAN": {"vacuum_step_hafnia_less_silica_eV": 0.358, "slab_gap_eV": 3.073, "highest_filled_state_shares": {"Si": 0.0, "O": 0.95, "Hf": 0.05, "Ta": 0.0, "Li": 0.0}, "lowest_empty_state_shares": {"Si": 0.03, "O": 0.37, "Hf": 0.02, "Ta": 0.57, "Li": 0.01}, "threshold_shift_V": -2.29, "largest_force_left_eV_per_angstrom": 0.404, "dopants": {"Li": {"effective_coordination_number": 3.12, "oxygen_bond_angstrom": 1.966, "share_of_its_oxygens_on_Si": 0.71, "share_of_its_oxygens_on_Hf": 0.14}, "Ta": {"effective_coordination_number": 4.8, "oxygen_bond_angstrom": 1.916, "share_of_its_oxygens_on_Si": 0.32, "share_of_its_oxygens_on_Hf": 0.64}}, "Si_O_Si_bridges": 43, "oxygens_on_one_Si": 10, "O_O_bonds": 0}, "structure_from_the_learned_potentials": {"cell_angstrom": [10.5, 10.5, 29.0], "elements": "Si O O O O Si Si O O O Si O Si O O Si Si O Si Si O O O O O O O Si O O Si O O O O O O O Si O Si Si O O Si O Si O O O O Si O O O O Si O O O Si O O Si O O Si O O Si Si Si O Hf Hf O O O O O O O O Hf O Hf O O O O O Hf O Hf O Hf O O O O O Hf Hf O O Hf Hf O O O O O Hf Hf O O O O Hf Hf O O O O Hf Hf O O O O Hf Hf O O Hf Hf O Hf Hf O O O Hf O Ta O Ta O O O O O Ta O O Ta O O Ta O Ta Li O O O O O Li", "tags": "000001011011011100101010101100101100001101100101011011011110000110100100221222121111112221212121122121112212111222111122122112111222222112212211111111111111111111111111", "positions_angstrom": [[2.89, 8.423, 5.782], [7.888, 6.806, 6.131], [8.286, 2.009, 7.109], [9.665, 8.575, 5.635], [4.387, 8.602, 5.207], [5.196, 0.298, 13.912], [6.776, 9.222, 8.664], [4.22, 3.398, 9.845], [0.05, 3.938, 12.898], [8.072, 8.752, 7.8], [0.491, 9.792, 12.102], [10.019, 4.728, 10.45], [1.938, 3.24, 6.85], [7.007, 10.328, 9.852], [8.189, 3.402, 13.6], [9.033, 5.846, 9.879], [1.843, 8.073, 8.324], [3.144, 2.26, 6.37], [8.916, 7.694, 11.988], [1.388, 6.0, 6.324], [6.171, 2.099, 10.614], [4.971, 0.527, 5.617], [1.729, 8.794, 12.328], [1.742, 9.541, 5.425], [4.205, 1.601, 13.947], [8.966, 5.626, 8.319], [7.512, 5.67, 10.388], [4.515, 5.933, 12.966], [0.643, 9.047, 7.782], [0.4, 2.81, 6.545], [0.549, 1.174, 10.032], [2.182, 4.626, 6.087], [3.4, 6.948, 12.373], [4.235, 4.315, 13.1], [7.006, 9.18, 5.372], [5.868, 2.868, 6.062], [1.496, 6.551, 7.856], [10.315, 5.756, 6.027], [2.125, 7.447, 11.529], [6.226, 7.879, 9.534], [8.16, 8.385, 6.206], [6.793, 0.694, 11.251], [8.132, 1.075, 12.074], [10.125, 0.452, 6.155], [8.85, 5.644, 6.695], [2.156, 1.554, 10.019], [0.329, 9.528, 6.245], [2.2, 7.88, 9.925], [4.987, 1.571, 8.121], [10.295, 2.182, 11.019], [1.069, 6.25, 11.817], [9.874, 1.693, 7.126], [0.407, 10.143, 10.515], [5.716, 0.114, 12.347], [2.157, 7.042, 5.347], [5.977, 1.011, 17.492], [6.554, 6.92, 10.81], [2.032, 4.004, 11.042], [9.642, 8.995, 12.539], [5.635, 9.435, 7.537], [4.702, 1.822, 6.528], [6.578, 3.609, 8.423], [3.113, 8.473, 7.4], [0.673, 4.696, 11.578], [0.566, 0.65, 12.931], [1.97, 3.516, 8.434], [2.601, 3.106, 9.846], [10.328, 1.296, 8.611], [8.047, 4.34, 6.231], [5.529, 2.638, 9.214], [7.188, 3.207, 6.953], [5.518, 9.542, 5.924], [3.526, 2.275, 21.965], [0.025, 0.804, 23.358], [1.404, 5.599, 16.436], [7.021, 2.274, 21.97], [5.27, 4.762, 23.735], [5.276, 7.203, 23.786], [3.502, 2.525, 16.662], [5.277, 10.011, 23.731], [6.497, 0.56, 14.872], [4.893, 7.555, 16.705], [9.058, 8.611, 20.047], [3.319, 10.292, 19.704], [7.662, 5.648, 15.361], [0.389, 5.237, 19.648], [0.022, 4.802, 21.778], [0.02, 7.526, 21.973], [0.03, 10.053, 21.774], [5.249, 6.4, 19.837], [1.778, 10.008, 23.729], [5.537, 7.982, 18.568], [3.522, 4.803, 21.779], [3.56, 5.134, 19.669], [0.023, 2.277, 21.972], [6.977, 5.025, 19.611], [10.195, 9.319, 17.776], [3.523, 7.523, 21.975], [8.771, 4.762, 23.734], [2.371, 7.216, 15.874], [7.028, 7.522, 21.967], [1.949, 2.486, 18.281], [8.934, 7.599, 18.363], [2.008, 6.3, 19.965], [1.777, 1.95, 23.781], [3.526, 0.804, 23.356], [5.176, 2.77, 17.969], [8.769, 7.206, 23.793], [9.134, 6.439, 12.998], [0.756, 1.517, 17.058], [8.883, 5.991, 19.69], [3.529, 10.048, 21.775], [7.024, 6.056, 23.362], [8.772, 3.392, 22.26], [5.299, 3.687, 20.007], [7.192, 9.01, 17.882], [1.535, 0.932, 19.528], [10.3, 4.946, 15.448], [7.022, 0.806, 23.361], [8.773, 8.642, 22.258], [4.821, 4.871, 17.786], [1.771, 4.758, 23.734], [8.777, 10.015, 23.726], [7.066, 6.503, 17.98], [5.825, 5.785, 16.207], [1.773, 8.639, 22.258], [8.674, 9.546, 15.646], [1.798, 9.003, 20.127], [0.081, 6.447, 17.852], [5.271, 1.955, 23.788], [5.272, 3.394, 22.26], [5.276, 8.64, 22.259], [1.767, 7.2, 23.787], [7.024, 10.052, 21.777], [0.018, 6.054, 23.363], [10.415, 0.098, 16.034], [1.886, 3.652, 20.135], [1.774, 3.392, 22.258], [3.52, 6.054, 23.365], [7.205, 3.52, 18.067], [8.771, 1.955, 23.787], [7.024, 4.8, 21.779], [0.054, 10.03, 19.659], [8.481, 3.526, 20.17], [9.623, 2.059, 12.859], [4.411, 9.545, 14.615], [8.952, 5.028, 14.218], [5.571, 3.748, 15.591], [3.805, 1.712, 19.024], [7.312, 7.904, 11.879], [2.487, 4.425, 15.13], [9.598, 1.505, 14.652], [7.285, 10.439, 16.58], [8.514, 1.326, 16.962], [1.734, 9.796, 15.613], [8.869, 2.544, 18.586], [5.492, 6.001, 11.629], [9.17, 1.03, 19.55], [3.914, 3.261, 14.887], [9.45, 7.317, 10.474], [3.271, 8.838, 16.018], [7.723, 2.196, 15.003], [5.1, 6.356, 14.388], [2.225, 4.631, 17.959], [5.03, 9.148, 20.06], [10.425, 3.567, 18.379], [3.618, 9.387, 17.814], [5.253, 3.797, 11.611]]}, "structure_after_r2SCAN": {"cell_angstrom": [10.5, 10.5, 29.0], "elements": "Si O O O O Si Si O O O Si O Si O O Si Si O Si Si O O O O O O O Si O O Si O O O O O O O Si O Si Si O O Si O Si O O O O Si O O O O Si O O O Si O O Si O O Si O O Si Si Si O Hf Hf O O O O O O O O Hf O Hf O O O O O Hf O Hf O Hf O O O O O Hf Hf O O Hf Hf O O O O O Hf Hf O O O O Hf Hf O O O O Hf Hf O O O O Hf Hf O O Hf Hf O Hf Hf O O O Hf O Ta O Ta O O O O O Ta O O Ta O O Ta O Ta Li O O O O O Li", "tags": "000001011011011100101010101100101100001101100101011011011110000110100100221222121111112221212121122121112212111222111122122112111222222112212211111111111111111111111111", "positions_angstrom": [[2.89, 8.423, 5.782], [7.888, 6.806, 6.131], [8.286, 2.009, 7.109], [9.665, 8.575, 5.635], [4.387, 8.602, 5.207], [5.052, 0.655, 13.673], [6.776, 9.222, 8.664], [4.22, 3.407, 9.824], [0.035, 4.09, 12.814], [8.072, 8.752, 7.8], [0.264, 9.857, 12.206], [10.072, 4.804, 10.376], [1.938, 3.24, 6.85], [6.996, 10.331, 9.825], [8.02, 3.558, 13.16], [9.017, 5.878, 9.87], [1.843, 8.073, 8.324], [3.144, 2.26, 6.37], [8.766, 7.73, 11.946], [1.388, 6.0, 6.324], [6.248, 2.174, 10.552], [4.971, 0.527, 5.617], [1.509, 8.862, 12.4], [1.742, 9.541, 5.425], [3.996, 1.904, 13.66], [8.966, 5.626, 8.319], [7.5, 5.656, 10.381], [4.481, 6.139, 12.781], [0.643, 9.047, 7.782], [0.4, 2.81, 6.545], [0.539, 1.22, 10.048], [2.182, 4.626, 6.087], [3.412, 7.246, 12.286], [4.157, 4.548, 12.926], [7.006, 9.18, 5.372], [5.868, 2.868, 6.062], [1.496, 6.551, 7.856], [10.315, 5.756, 6.027], [2.053, 7.612, 11.532], [6.22, 7.852, 9.417], [8.16, 8.385, 6.206], [6.778, 0.748, 11.182], [8.118, 1.058, 12.011], [10.125, 0.452, 6.155], [8.85, 5.644, 6.695], [2.153, 1.564, 10.022], [0.329, 9.528, 6.245], [2.138, 8.018, 9.927], [4.987, 1.571, 8.121], [10.357, 2.28, 11.033], [1.1, 6.33, 11.776], [9.874, 1.693, 7.126], [0.31, 10.246, 10.629], [5.577, 0.263, 12.164], [2.157, 7.042, 5.347], [5.919, 1.524, 17.11], [6.491, 6.904, 10.691], [2.049, 4.051, 11.015], [9.398, 9.062, 12.5], [5.635, 9.435, 7.537], [4.702, 1.822, 6.528], [6.578, 3.609, 8.423], [3.113, 8.473, 7.4], [0.708, 4.791, 11.517], [0.238, 0.642, 13.16], [1.97, 3.516, 8.434], [2.607, 3.117, 9.848], [10.328, 1.296, 8.611], [8.047, 4.34, 6.231], [5.524, 2.654, 9.198], [7.188, 3.207, 6.953], [5.518, 9.542, 5.924], [3.507, 2.883, 21.638], [0.006, 1.412, 23.031], [1.332, 6.051, 16.192], [7.003, 2.882, 21.643], [5.252, 5.37, 23.408], [5.258, 7.811, 23.459], [3.331, 2.92, 16.456], [5.259, 10.619, 23.404], [6.361, 1.116, 14.54], [4.83, 7.918, 16.382], [9.041, 9.219, 19.717], [3.319, 10.807, 19.419], [7.591, 5.474, 15.168], [0.331, 5.826, 19.364], [0.004, 5.41, 21.451], [0.001, 8.134, 21.646], [0.012, 10.661, 21.447], [5.219, 6.95, 19.438], [1.759, 10.616, 23.402], [5.498, 8.546, 18.218], [3.504, 5.411, 21.452], [3.523, 5.71, 19.363], [0.005, 2.885, 21.645], [6.975, 5.571, 19.299], [10.115, 9.848, 17.436], [3.505, 8.131, 21.648], [8.753, 5.37, 23.406], [2.227, 7.686, 15.549], [7.009, 8.13, 21.64], [1.881, 3.009, 18.096], [8.902, 8.173, 18.057], [1.968, 6.876, 19.618], [1.759, 2.558, 23.454], [3.508, 1.412, 23.029], [5.144, 3.243, 17.721], [8.751, 7.814, 23.466], [9.061, 6.505, 12.952], [0.579, 1.956, 17.041], [8.83, 6.606, 19.395], [3.511, 10.656, 21.448], [7.005, 6.664, 23.035], [8.753, 4.0, 21.933], [5.281, 4.25, 19.701], [7.178, 9.521, 17.468], [1.553, 1.512, 19.409], [10.289, 5.181, 15.321], [7.004, 1.414, 23.034], [8.754, 9.25, 21.931], [4.772, 5.302, 17.458], [1.752, 5.366, 23.407], [8.759, 10.623, 23.399], [7.052, 6.992, 17.589], [5.816, 6.14, 15.985], [1.754, 9.247, 21.93], [8.667, 10.218, 15.176], [1.762, 9.557, 19.775], [0.042, 7.0, 17.536], [5.253, 2.563, 23.461], [5.254, 4.002, 21.933], [5.258, 9.248, 21.932], [1.749, 7.809, 23.46], [7.006, 10.66, 21.45], [0.0, 6.662, 23.036], [10.42, 0.646, 15.73], [1.844, 4.248, 19.835], [1.756, 4.0, 21.931], [3.502, 6.662, 23.038], [7.177, 4.016, 17.782], [8.753, 2.563, 23.46], [7.006, 5.408, 21.452], [0.042, 10.621, 19.315], [8.509, 4.13, 19.822], [9.478, 2.254, 12.775], [4.378, 9.865, 14.38], [8.979, 5.02, 14.074], [5.415, 4.01, 15.36], [3.798, 2.208, 18.777], [7.164, 7.88, 11.807], [2.437, 4.878, 14.859], [9.812, 2.34, 14.6], [7.266, 10.984, 16.21], [8.456, 1.839, 16.695], [1.812, 10.387, 15.51], [8.898, 3.095, 18.246], [5.316, 6.04, 11.346], [9.165, 1.635, 19.282], [3.719, 3.565, 14.692], [9.367, 7.367, 10.452], [3.238, 9.222, 15.78], [6.809, 3.022, 14.669], [5.236, 6.605, 14.091], [2.262, 5.163, 17.661], [5.053, 9.698, 19.745], [10.427, 4.191, 18.058], [3.672, 9.782, 17.563], [5.289, 4.008, 11.526]]}, "run_times": ["melt and quench of 2 cells with the learned potential PET-MAD, 64 runs (168 atoms): 2,199 to 11,601 s each on 4 vCPUs (AMD EPYC, Intel Xeon).", "r²SCAN relaxation, 127 runs (168 atoms): 124 to 690 s each on 16 vCPUs (AMD EPYC, Intel Xeon).", "HSE06 single point, 4 runs (168 atoms): 436 to 1,161 s each on 16 vCPUs (AMD EPYC, Intel Xeon)."]}